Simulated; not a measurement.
{"formula": "Fe4Ni5", "space_group": "I4/mmm", "property": "electric field gradients and quadrupole couplings", "method": {"name": "r²SCAN", "program": "our DFT code", "known_error": "In our tests on 74 crystals, none a known magnet or with a U, 83 quadrupole couplings lay typically 10% from the measured ones, but small ones can be far off, and in four salts with nearly degenerate d orbitals Fe's Mössbauer splittings were mostly 1.6 to 3 times too large."}, "notes": ["The gradients are for atoms at rest. Vzz is the tensor's principal value of largest size. A coupling is the size of eQVzz/h, for the isotope's tabulated quadrupole moment Q (Stone, IAEA, INDC(NDS)-0833, 2021). A site's number counts its element's sites in the structure's order.", "The gradients are those of the magnetic state, whose order, uneven filling of the orbitals or slight distortion can give a site a gradient or an asymmetry that the structure's symmetry forbids. Where it makes a site's atoms differ, the largest is given. An NQR line leaves out the hyperfine field of that order, which would split it.", "The remaining notes are on the crystal's structure and ground state.", "r²SCAN puts the magnetic metals Cr, Fe and Co too low in energy beside many of their compounds, so one that has been made can seem unstable, most of all where that element is among its competing phases.", "r²SCAN can give a metal moments that are too large, or that the real one lacks, and can choose the wrong order."], "caution": "Some of these results are doubtful; see the notes after them.", "structure": {"cell": {"a": 7.621, "c": 3.467}, "sites": [["Fe", "8i", 0.3248, 0, 0], ["Ni", "2a", 0, 0, 0], ["Ni", "8h", 0.3353, 0.3353, 0]], "relaxed_in": "r²SCAN", "starting_structure": "a calculated one from the Alexandria database"}, "values": {"sites": {"Fe": {"Vzz_1e21_V_per_m2": -0.56, "asymmetry": 0.07}, "Ni1": {"Vzz_1e21_V_per_m2": 1.78, "asymmetry": 0.0, "Vzz_axis": "along c", "isotope": "61Ni", "quadrupole_coupling_size_MHz": 6.98, "highest_NQR_line_MHz": 3.49}, "Ni2": {"Vzz_1e21_V_per_m2": -0.88, "asymmetry": 0.95, "Vzz_axis": "at right angles to c", "isotope": "61Ni", "quadrupole_coupling_size_MHz": 3.46, "highest_NQR_line_MHz": 1.97}}}, "ground_state": {"method": "r²SCAN", "program": "our DFT code", "energy_above_hull_meV_per_atom": 30, "magnetic_order": "ferromagnetic"}, "notes_on_the_results": {"notes": ["By Löwdin's projections, Ni1's d orbitals hold 8.82 electrons, and dxy + dx²−y² − (dxz + dyz)/2 − dz² is +0.06, with z along the axis of Vzz; Ni2's d orbitals hold 8.81 electrons, and dxy + dx²−y² − (dxz + dyz)/2 − dz² is −0.02, with z along the axis of Vzz. These counts move charge from anions to cations, so they compare only between sites with like neighbours, and to about 0.03 electron. A positive imbalance makes Vzz more positive, but uneven p orbitals, which aren't counted, often outweigh it.", "The gradient at Ni1 and Ni2 is less sure than the known error says. In our repeats of gradients over 0.3 × 10²¹ V/m² that passed our other checks, our DFT code's and VASP's sizes differed by over a quarter at 17 of 48 sites of Ni and 12 of 44 of Ir, against 4% of all others.", "At Fe, a coarser mesh of k-points may change the gradient by up to a quarter, or by 0.04 × 10²¹ V/m² where it is small.", "Where the asymmetry is near 1, Vzz's sign and axis say little."]}, "run_times": {"this_property": ["Our DFT code, r²SCAN single point with electric field gradients, 2 runs (9 atoms, spin-polarised): 43 s (2,187 k-points) and 81 s (3,993 k-points) on 16 vCPUs (AMD EPYC).", "Our DFT code, r²SCAN single point (9 atoms, 1,029 k-points, spin-polarised): 62 s on 4 vCPUs (AMD EPYC).", "Together these used 37 vCPU-minutes."]}}